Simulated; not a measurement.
{"formula": "Rb2NpO4", "space_group": "I4/mmm", "property": "relaxed structure and formation energy", "method": {"name": "r²SCAN", "program": "dft", "known_error": "On compounds of Pa to Cm in our tests, with or without rVV10, it missed over 50 measured formation enthalpies by 0.07 to 0.08 eV per atom and 147 volumes by 2.2% on average."}, "notes": ["A learned potential took the relaxation's first steps, and DFT finished it. No distortion of lower symmetry was looked for, except any that an order of spins or orbitals brings, so the crystal may be unstable against one.", "The values with spin–orbit coupling rest on a further run, with no atom moved and the spins started along c. All the others leave it out. With Pa to Cm we haven't tested the coupling's effect on the formation energy against measurement, and it can differ much between functionals and between programs.", "The hull is built from a list of measured and predicted phases of these elements, in the same method. Most of those were relaxed by a learned potential and then loosely by DFT, which in a few left the potential's cell as it was.", "In our tests the cohesive energies of Th to Cm missed by up to 1 eV per atom.", "A label such as O1 counts that element's sites, in the structure's order.", "The formation energy is relative to bcc Rb, α-Np and O₂ molecules.", "Our list of phases has no other structure of this formula, so none was compared.", "The relaxed crystal is itself among the listed phases, one from the Materials Project.", "A partly filled 5f shell has several states in r²SCAN, and a calculation can end in one that is up to 0.1 eV per atom above the lowest, with another gap and another ranking of the magnetic orders.", "The moments on neptunium are the spins alone, without the orbital moment, which opposes the spin and is usually as large or larger. The real moments on neptunium, and their order, may be quite different, or they may vanish.", "Neptunium has no stable isotope, so this crystal is radioactive.", "Its gap is called direct or indirect in the zone of the magnetic cell, which is twice as large as the crystal's primitive cell and folds its bands. r²SCAN puts the filled 5f levels of neptunium too high and the empty ones too low, so the real gap may be much wider than r²SCAN's, as it was by 1.5 to 2 eV in our tests of three dioxides.", "With spin–orbit coupling a gap in r²SCAN is usually too narrow, so it needn't be nearer the real one than the gap without.", "r²SCAN can choose the wrong magnetic order, or give one to a crystal that really has none."], "values": {"formation_energy_eV_per_atom": -2.708, "energy_above_hull_meV_per_atom": 0, "cohesive_energy_eV_per_atom": 5.17, "band_gap_eV": 1.67, "gap_is_direct": true, "least_direct_gap_eV": 1.67, "density_g_per_cm3": 6.02, "volume_Å3_per_atom": 18.61, "magnetic_order": "antiferromagnetic", "kind_of_order_is_decided_in_this_method": true, "net_moment_μB_per_formula_unit": 0.0, "formation_energy_with_spin_orbit_eV_per_atom": -2.741, "band_gap_with_spin_orbit_eV": 1.13, "dimensions_of_bonding": 3, "is_polar": false, "nearest_neighbours_Å": {"Np–O": 1.91, "Rb–O": 2.92}, "neighbours": {"Rb": "9 O (1 at 2.92, 4 at 3.03 and 4 at 3.07 Å)", "Np": "6 O (2 at 1.91 and 4 at 2.17 Å, the nearest two 180° apart) [NpO₆ octahedron, uneven bonds]", "O1": "2 Np at 2.17 Å (180° apart) and 4 Rb at 3.03 Å", "O2": "1 Np at 1.91 Å and 5 Rb (1 at 2.92 and 4 at 3.07 Å)"}, "shortest_distances_of_other_pairs_Å": {"Rb–Np": 3.72}, "lowest_mixture_of_other_formulas": [{"formula": "Rb2Np2O7", "space_group": "Imma", "share_of_atoms": 0.524, "formation_energy_eV_per_atom": -2.879, "structure_is_by_analogy": true}, {"formula": "Rb4NpO5", "space_group": "I4/m", "share_of_atoms": 0.476, "formation_energy_eV_per_atom": -2.262, "structure_is_by_analogy": true}], "energy_above_that_mixture_meV_per_atom": -122}, "structure": {"cell": {"a": 4.333, "c": 13.879}, "sites": [["Rb", "4e", 0, 0, 0.3477], ["Np", "2a", 0, 0, 0], ["O", "4c", 0, 0.5, 0], ["O", "4e", 0, 0, 0.1373]], "relaxed_in": "r²SCAN", "before_relaxation": {"source": "a calculated one from the Materials Project", "space_group": "I4/mmm", "cell": {"a": 4.321, "c": 13.873}, "sites": [["Rb", "4e", 0, 0, 0.3465], ["Np", "2a", 0, 0, 0], ["O", "4c", 0, 0.5, 0], ["O", "4e", 0, 0, 0.1379]]}}, "notes_on_the_results": {"notes": ["Through its 6 O, Np shares corners with 4 Np (Np–O–Np 180°). That count leaves out Rb."]}, "run_times": {"relaxation_and_ground_state": ["r²SCAN single point, 10 runs: from 5 s (7 atoms, 75 k-points, light settings) to 2.0 min (14 atoms, 144 k-points, spin-polarised) on 4 vCPUs, summing to 4.1 min.", "r²SCAN single point, 3 runs (14 atoms, spin-polarised, light settings): from 6 s (36 k-points) to 12 s (32 k-points) on 16 vCPUs, summing to 27 s.", "r²SCAN single point (14 atoms, 36 k-points, spin-polarised, light settings): 3 s on one H100 GPU.", "r²SCAN relaxation (7 atoms, 64 k-points, spin-polarised, 6 steps): 24 s on 4 vCPUs (AMD EPYC 9R45).", "r²SCAN single point with band energies (14 atoms, 144 k-points, bands at 63 k-points, spin-polarised): 6 s on one H100 GPU.", "r²SCAN single point with band energies (14 atoms, 144 k-points, bands at 24 k-points, spin-polarised): 62 s on 4 vCPUs (Intel Xeon 6975P-C).", "r²SCAN single point with band energies (14 atoms, 36 k-points, bands at 11 k-points, spin-polarised): 14 s on 16 vCPUs (AMD EPYC).", "r²SCAN+SOC single point with band energies (14 atoms, 36 k-points, bands at 11 k-points): 4.9 min on 4 vCPUs (Intel Xeon 6975P-C).", "r²SCAN+SOC single point with band energies (14 atoms, 36 k-points, with a search for the band edges over many further k-points): 2.2 min on 16 vCPUs (AMD EPYC).", "Together these used 88 vCPU-minutes and 8 s of an H100."]}}